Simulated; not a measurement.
{"formula": "TiVMo2O6", "space_group": "R3", "property": "Bader charges", "method": {"name": "r²SCAN+U (U = 1.4 eV on Ti, 1 eV on V and 2.7 eV on Mo), with Bader's analysis of the density", "program": "our DFT code", "known_error": "In our tests on over 100 crystals, our DFT code's and VASP's mean charges of an element differed by 0.01 e in the median, and by about 0.3 e at most, in perchlorates, where our DFT code's match a calculation with all the electrons."}, "notes": ["A Bader charge is not an oxidation state: in a salt it's usually smaller, and in an alloy it also counts how the atoms share the space.", "Our own script averages the atoms' charges, and gives any maximum of the density on a bond between two like atoms of a non-metal or metalloid to those atoms.", "The remaining notes are on the crystal's structure and ground state.", "In r²SCAN+U, our DFT code puts Mo₂O₃, of which our lists have no measured sample, 0.2 eV per Mo below a mixture of Mo and MoO₂, with the metal at its fitted energy. VASP, whose U acts on other orbitals, puts it 0.1 eV above. So the energy of a reaction in which trivalent Mo changes its valence is unsure by a few tenths of an eV per Mo, which can bear on the energy above the hull.", "The gap in r²SCAN+U may be too narrow, but a U on Mo or W can also open a gap in a crystal that is really a metal.", "r²SCAN+U can choose the wrong magnetic order, or give one to a crystal that really has none."], "caution": "The crystal's structure or ground state is in some doubt; see the notes after the results.", "values": {"mean_charges_e": {"Ti": 2.33, "V": 1.62, "Mo": 1.93, "O": -1.3}, "mean_basin_volumes_Å3": {"Ti": 7.0, "V": 9.4, "Mo": 12.4, "O": 11.9}}, "structure": {"cell": {"a": 5.219, "c": 14.349}, "sites": [["Ti", "3a", 0, 0, 0], ["V", "3a", 0, 0, 0.4951], ["Mo", "3a", 0, 0, 0.3002], ["Mo", "3a", 0, 0, 0.8021], ["O", "9b", 0.0279, 0.3353, 0.0626], ["O", "9b", 0.0438, 0.6806, 0.5689]], "relaxed_in": "r²SCAN+U (U = 1.4 eV on Ti, 1 eV on V and 2.7 eV on Mo)", "starting_structure": "a calculated one from the Alexandria database"}, "ground_state": {"method": "r²SCAN+U", "program": "our DFT code", "energy_above_hull_meV_per_atom": 30, "magnetic_order": "ferrimagnetic"}, "notes_on_the_results": {"notes": ["The remaining notes are on the crystal's structure and ground state.", "The lowest calculated mixture of competing phases rests on the fitted energy of Mo, with which that metal's compounds are usually off by 0.1 eV for each of its atoms, and seldom by over 0.3. Alloys and other metal-rich compounds of Mo are left out in r²SCAN+U, and one of them might lower the mixture."]}, "run_times": {"this_property": ["Our DFT code, r²SCAN+U single point with Bader charges (10 atoms, 392 k-points, spin-polarised): 26 s on 16 vCPUs (AMD EPYC)."]}}